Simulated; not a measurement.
{"formula": "La3Cu2Ag", "space_group": "P4/mmm", "property": "Bader charges", "method": {"name": "r²SCAN, with Bader's analysis of the density", "program": "our DFT code", "known_error": "In our tests on over 100 crystals, our DFT code's and VASP's mean charges of an element differed by 0.01 e in the median, and by about 0.3 e at most, in perchlorates, where our DFT code's match a calculation with all the electrons."}, "notes": ["A Bader charge is not an oxidation state: in a salt it's usually smaller, and in an alloy it also counts how the atoms share the space.", "Our own script averages the atoms' charges, and gives any maximum of the density on a bond between two like atoms of a non-metal or metalloid to those atoms.", "Electrons between the atoms, as in an electride, count as an atom's unless the density has a maximum there."], "structure": {"cell": {"a": 3.692, "c": 11.177}, "sites": [["La", "1a", 0, 0, 0], ["La", "2g", 0, 0, 0.3199], ["Cu", "2h", 0.5, 0.5, 0.1623], ["Ag", "1d", 0.5, 0.5, 0.5]], "relaxed_in": "r²SCAN", "starting_structure": "a calculated one from the Alexandria database"}, "values": {"mean_charges_e": {"La": 1.24, "Cu": -1.26, "Ag": -1.21}, "mean_basin_volumes_Å3": {"La": 24.4, "Cu": 24.9, "Ag": 29.5}}, "ground_state": {"method": "r²SCAN", "program": "our DFT code", "energy_above_hull_meV_per_atom": 39, "magnetic_order": "none"}, "run_times": {"this_property": ["Our DFT code, r²SCAN single point with Bader charges (6 atoms, 588 k-points): 22 s on 4 vCPUs (AMD EPYC)."]}}